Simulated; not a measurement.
{"material": "AuCu on GaAs(001)", "family": "metallic compounds on III–V and II–VI semiconductors", "design": {"semiconductor": "GaAs", "face": "(001)", "contact": "AuCu"}, "name": "AuCu on GaAs(001)", "semiconductor": "GaAs", "semiconductor_face": "(001)", "contact": "AuCu", "contact_structure": "relaxed from COD 9004223", "contact_space_group": "P4/mmm", "spin": "none, so any magnetic order is left out", "terminating_element": null, "segregated_element": null, "method": "Periodic cells of alternating semiconductor and contact, each with two interfaces and its own orientation of the contact, which takes the strain. The learned potential PET-MAD chose each cell's endings and arrangement. Our DFT code then relaxed all but the semiconductor's middle in r²SCAN (PAW, 480 eV). A barrier joins r²SCAN's Fermi level to the bulk's HSE06 band edges through the electrostatic potential in that middle, with spin–orbit coupling in the valence edge. It and the interface energy are means of the cell's two interfaces. The interface energy is against the bulk semiconductor and the strained contact, whose strain energy is the learned potential's, at the chemical potentials given, which are in the middle of any range that is left free, and against the pure element for any added atoms. That with no reservoir has each cell at the potentials that favour it least, of those that the two crystals allow. A relaxation has settled once its forces are under 0.12 eV/Å and the next step promises under 0.03 eV, or once they are under 0.35 eV/Å and two steps have gained under 0.03 eV.", "check_against_measurements": {"summary": "This method failed its comparison with measurements on such contacts. Against 47 published barriers of cleanly laid contacts on III–V crystals, nearly all pure metals and two on an antimony-covered face, it was 0.30 eV off (root mean square), and 0.19 eV too low on average. The difference between two contacts on one crystal was 0.22 eV off, which is worse than the 0.17 eV of predicting none, though the difference between two semiconductors under one metal did beat that. These compounds, the ordered alloys and interface energies are unchecked. So these values are this method's, and aren't known to be a real contact's.", "properties": {}}, "notes": ["arsenic's chemical potential is against its layers as r²SCAN relaxed them, which lie much further apart than in grey arsenic", "every interface is clean and at 0 K; the search lets the outer 3 to 4 Å of each crystal mix, which for a reactive metal can take up most or all of the contact, as that may be only 11 Å thick", "the search is short and can miss the lowest arrangement, and the barriers have no image lowering or band bending", "the k-mesh is shifted to leave out the zone's centre, so states at a band's very edge aren't sampled; a negative barrier means that the Fermi level lies in the band, and its size is rough", "VASP supplied the band edges' small steps from the k-mesh to the true extrema, and the spin–orbit shift"], "electron_barrier_eV": 0.66, "hole_barrier_eV": 0.57, "hse06_band_gap_eV": 1.23, "interface_energy_J_per_m2": 0.75, "interface_energy_with_no_reservoir_J_per_m2": 1.02, "values_are": "means over the cells", "cells_without_a_result": 0, "barrier_standard_error_eV": 0.07, "barrier_standard_error_is": "from the 0.14 eV by which such a contact's cells usually scatter", "chemical_potentials_against_the_elements_eV": {"Ga": -0.45, "As": -0.45, "Au": -0.06, "Cu": -0.06}, "cells": [{"contact_face": "(001)", "contact_strains_percent": [-1.8, -1.8], "area_angstrom2": 64.3, "formula": "As28Au40Cu32Ga32", "electron_barrier_eV": 0.72, "hole_barrier_eV": 0.51, "interface_energy_J_per_m2": 0.56, "k_mesh": [4, 4, 1], "largest_force_eV_per_angstrom": 0.017, "relaxation_settled": true, "thickest_mixed_layer_angstrom": 0.0, "contact_atoms": 72, "contact_atoms_over_3.6_angstrom_from_the_semiconductors": 56, "structure_from_the_learned_potential": {"lattice_angstrom": [[8.019, 0.0, 0.0], [0.0, 8.019, 0.0], [4.019, 4.025, 38.277]], "species": ["Cu", "Cu", "Cu", "Cu", "Cu", "Cu", "Cu", "Cu", "Au", "Au", "Au", "Au", "Au", "Au", "Au", "Au", "Ga", "Ga", "Ga", "Ga", "As", "As", "As", "As", "Ga", "Ga", "Ga", "Ga", "As", "As", "As", "As", "Ga", "Ga", "Ga", "Ga", "As", "As", "As", "As", "Ga", "Ga", "Ga", "Ga", "As", "As", "As", "As", "Ga", "Ga", "Ga", "Ga", "As", "As", "As", "As", "Ga", "Ga", "Ga", "Ga", "As", "As", "As", "As", "Ga", "Ga", "Ga", "Ga", "As", "As", "As", "As", "Ga", "Ga", "Ga", "Ga", "Au", "Au", "Au", "Au", "Au", "Au", "Au", "Au", "Cu", "Cu", "Cu", "Cu", "Cu", "Cu", "Cu", "Cu", "Au", "Au", "Au", "Au", "Au", "Au", "Au", "Au", "Cu", "Cu", "Cu", "Cu", "Cu", "Cu", "Cu", "Cu", "Au", "Au", "Au", "Au", "Au", "Au", "Au", "Au", "Cu", "Cu", "Cu", "Cu", "Cu", "Cu", "Cu", "Cu", "Au", "Au", "Au", "Au", "Au", "Au", "Au", "Au"], "cartesian_positions_angstrom": [[4.006, 3.999, -13.71], [4.007, -0.01, -13.71], [-0.002, 8.009, -13.71], [-0.002, 4.0, -13.71], [6.012, 6.007, -13.692], [6.011, 1.998, -13.692], [2.0, 6.007, -13.691], [2.003, 1.998, -13.692], [6.012, -0.007, -11.99], [6.012, 4.003, -11.989], [2.003, -0.007, -11.989], [2.003, 4.003, -11.988], [4.007, 6.007, -11.723], [-0.002, 1.996, -11.723], [4.007, 1.997, -11.723], [-0.003, 6.006, -11.722], [6.014, 1.996, -10.014], [6.015, 6.006, -10.014], [2.005, 1.996, -10.014], [2.005, 6.006, -10.014], [6.017, 4.001, -8.533], [6.017, 8.011, -8.533], [2.007, 8.01, -8.533], [2.007, 4.001, -8.533], [4.011, 4.008, -7.096], [0.002, -0.001, -7.094], [4.012, -0.001, -7.095], [0.002, 4.008, -7.094], [4.01, 6.013, -5.679], [4.01, 2.003, -5.679], [8.02, 6.013, -5.679], [8.02, 2.003, -5.678], [6.015, 2.005, -4.253], [6.015, 6.015, -4.253], [2.005, 2.005, -4.253], [2.005, 6.015, -4.253], [6.015, 4.01, -2.835], [6.015, 0.0, -2.835], [2.005, 4.01, -2.835], [2.005, 0.0, -2.835], [0.0, 0.0, -1.418], [0.0, 4.01, -1.418], [4.01, 0.0, -1.418], [4.01, 4.01, -1.418], [0.0, 2.005, 0.0], [0.0, 6.015, 0.0], [4.01, 2.005, 0.0], [4.01, 6.015, 0.0], [2.005, 6.015, 1.418], [2.005, 2.005, 1.418], [6.015, 6.015, 1.418], [6.015, 2.005, 1.418], [2.005, 0.0, 2.835], [2.005, 4.01, 2.835], [6.015, 0.0, 2.835], [6.015, 4.01, 2.835], [4.01, 4.01, 4.253], [4.01, 0.0, 4.253], [8.019, 4.01, 4.253], [8.019, 0.0, 4.253], [4.008, 6.014, 5.678], [4.008, 2.005, 5.678], [8.018, 6.014, 5.678], [8.018, 2.005, 5.678], [6.012, 6.015, 7.096], [2.003, 6.016, 7.096], [6.012, 2.005, 7.096], [2.003, 2.007, 7.096], [2.001, 0.001, 8.533], [6.011, 8.019, 8.534], [6.011, 4.009, 8.533], [2.001, 4.011, 8.534], [-0.004, 0.011, 10.014], [4.005, 0.011, 10.014], [8.015, 4.02, 10.014], [4.006, 4.02, 10.014], [0.007, 6.022, 11.721], [4.016, 2.012, 11.721], [0.006, 2.012, 11.721], [4.016, 6.022, 11.722], [6.02, 0.007, 11.981], [2.011, 4.017, 11.982], [2.011, 0.007, 11.986], [6.02, 4.017, 11.987], [0.004, 0.005, 13.687], [4.017, 8.024, 13.687], [4.013, 4.013, 13.687], [0.007, 4.016, 13.687], [2.007, 6.02, 13.707], [6.016, 2.009, 13.707], [2.007, 2.013, 13.707], [6.018, 6.024, 13.707], [6.02, 0.006, 15.515], [4.014, 6.02, 15.505], [6.02, 4.016, 15.511], [4.014, 2.01, 15.506], [2.01, 0.006, 15.511], [0.004, 6.021, 15.506], [2.01, 4.016, 15.514], [0.004, 2.011, 15.505], [4.014, 0.006, 17.323], [2.009, 6.021, 17.325], [4.015, 4.016, 17.323], [2.009, 2.011, 17.325], [0.005, 0.006, 17.324], [6.019, 6.02, 17.325], [0.004, 4.016, 17.323], [6.019, 2.012, 17.325], [6.02, 0.007, 19.136], [4.016, 6.021, 19.137], [6.02, 4.016, 19.137], [4.015, 2.011, 19.137], [2.01, 0.006, 19.137], [0.006, 6.021, 19.137], [2.01, 4.016, 19.136], [0.006, 2.011, 19.137], [4.015, 0.006, 20.948], [2.011, 6.021, 20.95], [4.015, 4.016, 20.948], [2.01, 2.012, 20.95], [0.005, 0.007, 20.948], [6.02, 6.021, 20.95], [0.006, 4.016, 20.948], [6.02, 2.011, 20.95], [6.021, 0.007, 22.759], [4.016, 6.021, 22.769], [6.021, 4.017, 22.759], [4.016, 2.011, 22.766], [2.011, 0.007, 22.759], [0.007, 6.021, 22.767], [2.011, 4.017, 22.76], [0.006, 2.011, 22.768]]}, "structure_relaxed_in_r2scan": {"lattice_angstrom": [[8.019, 0.0, 0.0], [0.0, 8.019, 0.0], [4.019, 4.029, 38.254]], "species": ["Cu", "Cu", "Cu", "Cu", "Cu", "Cu", "Cu", "Cu", "Au", "Au", "Au", "Au", "Au", "Au", "Au", "Au", "Ga", "Ga", "Ga", "Ga", "As", "As", "As", "As", "Ga", "Ga", "Ga", "Ga", "As", "As", "As", "As", "Ga", "Ga", "Ga", "Ga", "As", "As", "As", "As", "Ga", "Ga", "Ga", "Ga", "As", "As", "As", "As", "Ga", "Ga", "Ga", "Ga", "As", "As", "As", "As", "Ga", "Ga", "Ga", "Ga", "As", "As", "As", "As", "Ga", "Ga", "Ga", "Ga", "As", "As", "As", "As", "Ga", "Ga", "Ga", "Ga", "Au", "Au", "Au", "Au", "Au", "Au", "Au", "Au", "Cu", "Cu", "Cu", "Cu", "Cu", "Cu", "Cu", "Cu", "Au", "Au", "Au", "Au", "Au", "Au", "Au", "Au", "Cu", "Cu", "Cu", "Cu", "Cu", "Cu", "Cu", "Cu", "Au", "Au", "Au", "Au", "Au", "Au", "Au", "Au", "Cu", "Cu", "Cu", "Cu", "Cu", "Cu", "Cu", "Cu", "Au", "Au", "Au", "Au", "Au", "Au", "Au", "Au"], "cartesian_positions_angstrom": [[4.009, 3.998, -13.712], [4.008, -0.011, -13.712], [-0.0, 8.008, -13.712], [-0.001, 3.999, -13.712], [6.014, 6.004, -13.694], [6.013, 1.995, -13.694], [2.003, 6.004, -13.694], [2.004, 1.994, -13.694], [6.014, -0.01, -12.002], [6.014, 4.0, -12.002], [2.004, -0.01, -12.002], [2.004, 4.0, -12.002], [4.009, 6.004, -11.674], [-0.001, 1.995, -11.674], [4.009, 1.995, -11.673], [-0.001, 6.004, -11.673], [6.013, 1.997, -10.012], [6.013, 6.007, -10.012], [2.003, 1.997, -10.012], [2.003, 6.007, -10.012], [6.015, 4.002, -8.531], [6.015, 8.012, -8.531], [2.006, 8.012, -8.531], [2.005, 4.002, -8.531], [4.01, 4.006, -7.103], [0.001, -0.004, -7.103], [4.011, -0.004, -7.103], [0.001, 4.006, -7.103], [4.01, 6.011, -5.676], [4.01, 2.001, -5.676], [8.02, 6.011, -5.676], [8.02, 2.001, -5.676], [6.015, 2.005, -4.253], [6.015, 6.015, -4.253], [2.005, 2.005, -4.253], [2.005, 6.015, -4.253], [6.015, 4.01, -2.835], [6.015, 0.0, -2.835], [2.005, 4.01, -2.835], [2.005, 0.0, -2.835], [0.0, 0.0, -1.418], [0.0, 4.01, -1.418], [4.01, 0.0, -1.418], [4.01, 4.01, -1.418], [0.0, 2.005, 0.0], [0.0, 6.015, 0.0], [4.01, 2.005, 0.0], [4.01, 6.015, 0.0], [2.005, 6.015, 1.418], [2.005, 2.005, 1.418], [6.015, 6.015, 1.418], [6.015, 2.005, 1.418], [2.005, 0.0, 2.835], [2.005, 4.01, 2.835], [6.015, 0.0, 2.835], [6.015, 4.01, 2.835], [4.01, 4.01, 4.253], [4.01, 0.0, 4.253], [8.019, 4.01, 4.253], [8.019, 0.0, 4.253], [4.011, 6.015, 5.676], [4.011, 2.005, 5.676], [8.02, 6.015, 5.676], [8.02, 2.005, 5.676], [6.016, 6.017, 7.103], [2.006, 6.017, 7.103], [6.016, 2.007, 7.103], [2.006, 2.008, 7.103], [2.008, 0.003, 8.531], [6.018, 8.022, 8.531], [6.018, 4.013, 8.531], [2.008, 4.013, 8.531], [0.004, 0.007, 10.012], [4.013, 0.007, 10.012], [8.023, 4.017, 10.012], [4.014, 4.016, 10.012], [0.006, 6.022, 11.674], [4.016, 2.012, 11.674], [0.006, 2.012, 11.674], [4.016, 6.022, 11.674], [6.021, 0.007, 12.003], [2.011, 4.017, 12.003], [2.011, 0.007, 12.005], [6.021, 4.017, 12.005], [0.006, 0.007, 13.696], [4.018, 8.027, 13.696], [4.016, 4.016, 13.696], [0.008, 4.018, 13.696], [2.01, 6.022, 13.715], [6.02, 2.012, 13.715], [2.011, 2.014, 13.715], [6.021, 6.024, 13.715], [6.022, 0.008, 15.508], [4.016, 6.022, 15.519], [6.022, 4.018, 15.505], [4.016, 2.013, 15.52], [2.012, 0.008, 15.505], [0.007, 6.022, 15.52], [2.012, 4.018, 15.508], [0.007, 2.013, 15.52], [4.017, 0.008, 17.313], [2.012, 6.024, 17.32], [4.018, 4.018, 17.313], [2.012, 2.012, 17.32], [0.008, 0.008, 17.313], [6.022, 6.022, 17.32], [0.007, 4.018, 17.313], [6.022, 2.014, 17.32], [6.022, 0.008, 19.129], [4.018, 6.022, 19.13], [6.022, 4.018, 19.131], [4.017, 2.013, 19.13], [2.013, 0.008, 19.13], [0.008, 6.023, 19.13], [2.013, 4.018, 19.129], [0.008, 2.013, 19.13], [4.018, 0.008, 20.938], [2.013, 6.022, 20.946], [4.017, 4.018, 20.938], [2.013, 2.013, 20.946], [0.008, 0.008, 20.938], [6.022, 6.023, 20.946], [0.008, 4.018, 20.938], [6.023, 2.013, 20.946], [6.022, 0.008, 22.751], [4.018, 6.023, 22.739], [6.023, 4.018, 22.751], [4.018, 2.013, 22.738], [2.013, 0.008, 22.751], [0.008, 6.023, 22.738], [2.013, 4.018, 22.752], [0.008, 2.013, 22.739]]}}, {"contact_face": "(001)", "contact_strains_percent": [-1.8, -1.8], "area_angstrom2": 80.4, "formula": "As35Au50Cu40Ga40", "electron_barrier_eV": 0.64, "hole_barrier_eV": 0.58, "interface_energy_J_per_m2": 0.77, "rough_electron_barriers_at_the_semiconductors_upper_and_lower_faces_from_the_field_in_its_middle_eV": [0.7, 0.58], "k_mesh": [4, 4, 1], "largest_force_eV_per_angstrom": 0.043, "relaxation_settled": true, "thickest_mixed_layer_angstrom": 0.0, "contact_atoms": 90, "contact_atoms_over_3.6_angstrom_from_the_semiconductors": 70, "structure_from_the_learned_potential": {"lattice_angstrom": [[4.01, 8.019, 0.0], [-8.019, 4.01, 0.0], [2.9, 0.911, 38.499]], "species": ["Cu", "Cu", "Cu", "Cu", "Cu", "Cu", "Cu", "Cu", "Cu", "Cu", "Au", "Au", "Au", "Au", "Au", "Au", "Au", "Au", "Au", "Au", "Ga", "Ga", "Ga", "Ga", "Ga", "As", "As", "As", "As", "As", "Ga", "Ga", "Ga", "Ga", "Ga", "As", "As", "As", "As", "As", "Ga", "Ga", "Ga", "Ga", "Ga", "As", "As", "As", "As", "As", "Ga", "Ga", "Ga", "Ga", "Ga", "As", "As", "As", "As", "As", "Ga", "Ga", "Ga", "Ga", "Ga", "As", "As", "As", "As", "As", "Ga", "Ga", "Ga", "Ga", "Ga", "As", "As", "As", "As", "As", "Ga", "Ga", "Ga", "Ga", "Ga", "As", "As", "As", "As", "As", "Ga", "Ga", "Ga", "Ga", "Ga", "Au", "Au", "Au", "Au", "Au", "Au", "Au", "Au", "Au", "Au", "Cu", "Cu", "Cu", "Cu", "Cu", "Cu", "Cu", "Cu", "Cu", "Cu", "Au", "Au", "Au", "Au", "Au", "Au", "Au", "Au", "Au", "Au", "Cu", "Cu", "Cu", "Cu", "Cu", "Cu", "Cu", "Cu", "Cu", "Cu", "Au", "Au", "Au", "Au", "Au", "Au", "Au", "Au", "Au", "Au", "Cu", "Cu", "Cu", "Cu", "Cu", "Cu", "Cu", "Cu", "Cu", "Cu", "Au", "Au", "Au", "Au", "Au", "Au", "Au", "Au", "Au", "Au"], "cartesian_positions_angstrom": [[-4.257, 4.371, -13.898], [-3.856, 7.293, -13.898], [-3.506, 10.047, -13.872], [-0.66, 9.635, -13.866], [-1.04, 6.838, -13.837], [-7.187, 4.845, -13.835], [1.679, 6.42, -13.815], [1.199, 3.687, -13.772], [-1.828, 1.255, -13.789], [-1.394, 3.969, -13.755], [-5.445, 6.042, -12.215], [-2.728, 5.628, -12.158], [-5.896, 3.266, -12.141], [-5.068, 8.811, -12.067], [-2.289, 8.44, -12.073], [0.525, 8.084, -12.046], [3.316, 7.58, -12.011], [-3.119, 2.83, -11.997], [0.093, 5.289, -11.8], [-0.228, 2.385, -11.782], [1.846, 6.055, -10.074], [-1.935, 9.979, -9.994], [-1.582, 5.949, -9.946], [-6.488, 6.05, -9.924], [-1.878, 2.027, -9.914], [-6.049, 4.0, -8.571], [1.998, 8.009, -8.55], [1.986, 4.043, -8.555], [-1.95, 7.981, -8.556], [-1.995, 4.015, -8.476], [-4.018, 7.993, -7.14], [4.001, 7.977, -7.091], [-4.033, 4.04, -7.106], [0.019, 8.04, -7.071], [0.018, 4.012, -7.054], [-4.013, 2.029, -5.682], [-4.014, 6.023, -5.681], [-4.008, 9.988, -5.689], [0.004, 1.981, -5.678], [0.004, 6.027, -5.664], [2.005, 6.015, -4.253], [-2.005, 2.005, -4.253], [-2.005, 6.015, -4.253], [-2.005, 10.024, -4.253], [-6.015, 6.015, -4.253], [2.005, 8.019, -2.835], [-2.005, 4.01, -2.835], [-2.005, 8.019, -2.835], [-6.015, 4.01, -2.835], [2.005, 4.01, -2.835], [-4.01, 8.019, -1.418], [4.01, 8.019, -1.418], [0.0, 4.01, -1.418], [0.0, 8.019, -1.418], [-4.01, 4.01, -1.418], [-4.01, 10.024, 0.0], [0.0, 2.005, 0.0], [0.0, 6.015, 0.0], [-4.01, 2.005, 0.0], [-4.01, 6.015, 0.0], [-2.005, 6.015, 1.418], [-2.005, 10.024, 1.418], [-6.015, 6.015, 1.418], [2.005, 6.015, 1.418], [-2.005, 2.005, 1.418], [-2.005, 8.019, 2.835], [-6.015, 4.01, 2.835], [2.005, 4.01, 2.835], [2.005, 8.019, 2.835], [-2.005, 4.01, 2.835], [0.0, 4.01, 4.253], [0.0, 8.019, 4.253], [-4.01, 4.01, 4.253], [-4.01, 8.019, 4.253], [0.0, 0.0, 4.253], [-0.044, 6.006, 5.685], [-3.98, 2.015, 5.68], [-4.047, 6.012, 5.689], [-4.001, 10.02, 5.641], [0.041, 2.008, 5.685], [2.004, 5.995, 7.023], [-2.0, 10.023, 7.053], [-1.945, 2.064, 7.085], [-2.075, 5.999, 7.119], [-6.013, 6.017, 7.182], [2.047, 8.017, 8.404], [-2.06, 8.045, 8.516], [-5.98, 8.072, 8.57], [-6.015, 3.929, 8.594], [-2.037, 4.023, 8.605], [0.03, 8.003, 9.764], [0.016, 4.59, 9.895], [-4.066, 11.679, 9.926], [-4.044, 3.415, 10.04], [-3.986, 8.334, 10.092], [0.197, 6.451, 11.72], [0.603, 9.454, 11.744], [-4.959, 10.132, 11.785], [-5.774, 4.53, 11.99], [-2.177, 9.751, 12.017], [-2.618, 6.973, 12.002], [-5.433, 7.302, 12.04], [-0.59, 0.946, 12.035], [-2.94, 4.217, 12.177], [-0.181, 3.662, 12.225], [1.724, 7.712, 13.653], [-0.884, 8.125, 13.704], [1.475, 5.069, 13.741], [-3.401, 11.336, 13.786], [-3.819, 8.587, 13.788], [-4.6, 2.893, 13.801], [-1.328, 5.466, 13.807], [-4.221, 5.773, 13.837], [-1.876, 2.428, 13.814], [-6.95, 6.057, 13.844], [0.23, 6.553, 15.609], [-0.18, 3.735, 15.542], [-0.597, 0.915, 15.587], [3.026, 6.165, 15.59], [-2.589, 6.969, 15.602], [-2.979, 4.146, 15.586], [0.605, 9.333, 15.61], [-5.405, 7.368, 15.609], [-5.788, 4.521, 15.646], [-2.186, 9.739, 15.596], [-1.38, 5.337, 17.4], [-1.781, 2.539, 17.399], [1.824, 7.751, 17.424], [1.406, 4.946, 17.408], [-4.185, 5.75, 17.409], [-4.579, 2.924, 17.418], [-0.987, 8.146, 17.425], [1.002, 2.144, 17.402], [-3.397, 11.349, 17.42], [-3.796, 8.56, 17.415], [0.213, 6.546, 19.231], [-0.186, 3.744, 19.223], [-0.583, 0.937, 19.223], [3.02, 6.142, 19.225], [-2.59, 6.943, 19.226], [-2.987, 4.142, 19.225], [0.621, 9.354, 19.237], [-5.398, 7.347, 19.214], [-5.794, 4.541, 19.213], [-2.187, 9.749, 19.23], [-1.385, 5.353, 21.052], [-1.776, 2.547, 21.034], [1.823, 7.745, 21.036], [1.42, 4.944, 21.034], [-4.192, 5.749, 21.038], [-4.605, 2.939, 21.032], [-0.997, 8.138, 21.049], [1.027, 2.136, 21.024], [-3.399, 11.354, 21.026], [-3.798, 8.543, 21.037], [0.229, 6.538, 22.87], [-0.158, 3.729, 22.85], [-0.57, 0.938, 22.845], [3.011, 6.151, 22.854], [-2.6, 6.956, 22.89], [-3.0, 4.144, 22.84], [0.628, 9.359, 22.818], [-5.394, 7.347, 22.849], [-5.815, 4.534, 22.839], [-2.214, 9.754, 22.85]]}, "structure_relaxed_in_r2scan": {"lattice_angstrom": [[4.01, 8.019, 0.0], [-8.019, 4.01, 0.0], [2.894, 0.938, 38.494]], "species": ["Cu", "Cu", "Cu", "Cu", "Cu", "Cu", "Cu", "Cu", "Cu", "Cu", "Au", "Au", "Au", "Au", "Au", "Au", "Au", "Au", "Au", "Au", "Ga", "Ga", "Ga", "Ga", "Ga", "As", "As", "As", "As", "As", "Ga", "Ga", "Ga", "Ga", "Ga", "As", "As", "As", "As", "As", "Ga", "Ga", "Ga", "Ga", "Ga", "As", "As", "As", "As", "As", "Ga", "Ga", "Ga", "Ga", "Ga", "As", "As", "As", "As", "As", "Ga", "Ga", "Ga", "Ga", "Ga", "As", "As", "As", "As", "As", "Ga", "Ga", "Ga", "Ga", "Ga", "As", "As", "As", "As", "As", "Ga", "Ga", "Ga", "Ga", "Ga", "As", "As", "As", "As", "As", "Ga", "Ga", "Ga", "Ga", "Ga", "Au", "Au", "Au", "Au", "Au", "Au", "Au", "Au", "Au", "Au", "Cu", "Cu", "Cu", "Cu", "Cu", "Cu", "Cu", "Cu", "Cu", "Cu", "Au", "Au", "Au", "Au", "Au", "Au", "Au", "Au", "Au", "Au", "Cu", "Cu", "Cu", "Cu", "Cu", "Cu", "Cu", "Cu", "Cu", "Cu", "Au", "Au", "Au", "Au", "Au", "Au", "Au", "Au", "Au", "Au", "Cu", "Cu", "Cu", "Cu", "Cu", "Cu", "Cu", "Cu", "Cu", "Cu", "Au", "Au", "Au", "Au", "Au", "Au", "Au", "Au", "Au", "Au"], "cartesian_positions_angstrom": [[-4.248, 4.358, -13.9], [-3.856, 7.296, -13.896], [-3.503, 10.026, -13.882], [-0.648, 9.623, -13.884], [-1.047, 6.842, -13.853], [-7.18, 4.812, -13.845], [1.664, 6.395, -13.825], [1.198, 3.686, -13.771], [-1.807, 1.237, -13.796], [-1.391, 3.954, -13.752], [-5.44, 6.019, -12.202], [-2.723, 5.641, -12.146], [-5.89, 3.241, -12.145], [-5.077, 8.794, -12.057], [-2.285, 8.445, -12.056], [0.529, 8.078, -12.069], [3.315, 7.547, -12.019], [-3.116, 2.822, -11.984], [0.083, 5.281, -11.787], [-0.22, 2.366, -11.791], [1.827, 6.06, -10.067], [-1.889, 10.007, -9.964], [-1.557, 5.949, -9.922], [-6.493, 6.069, -9.918], [-1.831, 2.05, -9.895], [-6.054, 4.025, -8.544], [1.992, 8.017, -8.546], [1.985, 4.058, -8.531], [-1.968, 7.987, -8.545], [-2.007, 4.025, -8.442], [-4.021, 8.0, -7.128], [3.995, 7.981, -7.089], [-4.046, 4.043, -7.093], [0.015, 8.046, -7.076], [0.016, 4.02, -7.047], [-4.016, 2.03, -5.673], [-4.014, 6.027, -5.67], [-4.01, 9.996, -5.678], [0.002, 1.985, -5.673], [0.001, 6.035, -5.658], [2.005, 6.015, -4.253], [-2.005, 2.005, -4.253], [-2.005, 6.015, -4.253], [-2.005, 10.024, -4.253], [-6.015, 6.015, -4.253], [2.005, 8.019, -2.835], [-2.005, 4.01, -2.835], [-2.005, 8.019, -2.835], [-6.015, 4.01, -2.835], [2.005, 4.01, -2.835], [-4.01, 8.019, -1.418], [4.01, 8.019, -1.418], [0.0, 4.01, -1.418], [0.0, 8.019, -1.418], [-4.01, 4.01, -1.418], [-4.01, 10.024, 0.0], [0.0, 2.005, 0.0], [0.0, 6.015, 0.0], [-4.01, 2.005, 0.0], [-4.01, 6.015, 0.0], [-2.005, 6.015, 1.418], [-2.005, 10.024, 1.418], [-6.015, 6.015, 1.418], [2.005, 6.015, 1.418], [-2.005, 2.005, 1.418], [-2.005, 8.019, 2.835], [-6.015, 4.01, 2.835], [2.005, 4.01, 2.835], [2.005, 8.019, 2.835], [-2.005, 4.01, 2.835], [0.0, 4.01, 4.253], [0.0, 8.019, 4.253], [-4.01, 4.01, 4.253], [-4.01, 8.019, 4.253], [0.0, 0.0, 4.253], [-0.046, 6.004, 5.683], [-3.98, 2.011, 5.672], [-4.046, 6.009, 5.679], [-3.998, 10.02, 5.638], [0.051, 2.007, 5.675], [2.01, 5.98, 7.022], [-1.999, 10.013, 7.056], [-1.941, 2.059, 7.071], [-2.08, 5.986, 7.119], [-6.005, 6.001, 7.18], [2.054, 8.011, 8.368], [-2.058, 8.031, 8.503], [-5.972, 8.055, 8.563], [-5.993, 3.923, 8.593], [-2.028, 4.004, 8.586], [0.046, 8.013, 9.75], [0.022, 4.607, 9.884], [-4.061, 11.689, 9.908], [-4.015, 3.34, 10.024], [-3.975, 8.387, 10.078], [0.176, 6.443, 11.716], [0.604, 9.445, 11.746], [-4.955, 10.143, 11.774], [-5.765, 4.535, 11.967], [-2.18, 9.752, 12.038], [-2.644, 6.98, 12.0], [-5.445, 7.311, 12.012], [-0.567, 0.945, 12.029], [-2.956, 4.227, 12.173], [-0.193, 3.67, 12.229], [1.724, 7.714, 13.644], [-0.884, 8.11, 13.71], [1.488, 5.082, 13.744], [-3.383, 11.349, 13.8], [-3.834, 8.591, 13.795], [-4.604, 2.895, 13.81], [-1.348, 5.479, 13.819], [-4.238, 5.784, 13.84], [-1.888, 2.41, 13.804], [-6.938, 6.064, 13.846], [0.232, 6.553, 15.619], [-0.186, 3.741, 15.526], [-0.596, 0.916, 15.588], [3.026, 6.173, 15.599], [-2.598, 6.971, 15.612], [-2.982, 4.144, 15.584], [0.604, 9.331, 15.61], [-5.41, 7.371, 15.622], [-5.785, 4.527, 15.66], [-2.188, 9.74, 15.594], [-1.379, 5.34, 17.404], [-1.782, 2.546, 17.393], [1.819, 7.765, 17.42], [1.402, 4.941, 17.405], [-4.178, 5.749, 17.421], [-4.581, 2.916, 17.417], [-0.988, 8.147, 17.428], [0.988, 2.148, 17.405], [-3.394, 11.351, 17.418], [-3.795, 8.571, 17.418], [0.214, 6.548, 19.231], [-0.188, 3.752, 19.216], [-0.584, 0.937, 19.211], [3.013, 6.147, 19.218], [-2.597, 6.951, 19.228], [-2.99, 4.146, 19.221], [0.622, 9.357, 19.229], [-5.401, 7.353, 19.209], [-5.795, 4.544, 19.201], [-2.19, 9.75, 19.24], [-1.399, 5.364, 21.041], [-1.775, 2.552, 21.018], [1.82, 7.754, 21.025], [1.416, 4.946, 21.03], [-4.195, 5.76, 21.037], [-4.609, 2.951, 21.024], [-1.0, 8.134, 21.043], [1.03, 2.14, 21.015], [-3.395, 11.361, 21.016], [-3.802, 8.546, 21.038], [0.225, 6.549, 22.87], [-0.158, 3.738, 22.83], [-0.572, 0.943, 22.827], [3.002, 6.16, 22.835], [-2.607, 6.968, 22.896], [-2.998, 4.15, 22.832], [0.622, 9.372, 22.8], [-5.395, 7.355, 22.846], [-5.819, 4.542, 22.836], [-2.222, 9.764, 22.834]]}}, {"contact_face": "(100)", "contact_strains_percent": [1.7, -1.8], "area_angstrom2": 80.4, "formula": "As35Au40Cu32Ga40", "electron_barrier_eV": 0.66, "hole_barrier_eV": 0.56, "interface_energy_J_per_m2": 0.79, "k_mesh": [6, 2, 1], "largest_force_eV_per_angstrom": 0.023, "relaxation_settled": true, "thickest_mixed_layer_angstrom": 0.0, "contact_atoms": 72, "contact_atoms_over_3.6_angstrom_from_the_semiconductors": 50, "structure_from_the_learned_potential": {"lattice_angstrom": [[4.01, 4.01, 0.0], [-12.029, 8.019, 0.0], [-4.225, 4.245, 35.31]], "species": ["Au", "Au", "Au", "Au", "Au", "Au", "Au", "Au", "Cu", "Cu", "Cu", "Cu", "Cu", "Cu", "Cu", "Cu", "Au", "Au", "Au", "Au", "Au", "Au", "Au", "Au", "Ga", "Ga", "Ga", "Ga", "Ga", "As", "As", "As", "As", "As", "Ga", "Ga", "Ga", "Ga", "Ga", "As", "As", "As", "As", "As", "Ga", "Ga", "Ga", "Ga", "Ga", "As", "As", "As", "As", "As", "Ga", "Ga", "Ga", "Ga", "Ga", "As", "As", "As", "As", "As", "Ga", "Ga", "Ga", "Ga", "Ga", "As", "As", "As", "As", "As", "Ga", "Ga", "Ga", "Ga", "Ga", "As", "As", "As", "As", "As", "Ga", "Ga", "Ga", "Ga", "Ga", "As", "As", "As", "As", "As", "Ga", "Ga", "Ga", "Ga", "Ga", "Au", "Au", "Au", "Au", "Au", "Au", "Au", "Au", "Cu", "Cu", "Cu", "Cu", "Cu", "Cu", "Cu", "Cu", "Au", "Au", "Au", "Au", "Au", "Au", "Au", "Au", "Cu", "Cu", "Cu", "Cu", "Cu", "Cu", "Cu", "Cu", "Au", "Au", "Au", "Au", "Au", "Au", "Au", "Au", "Cu", "Cu", "Cu", "Cu", "Cu", "Cu", "Cu", "Cu"], "cartesian_positions_angstrom": [[-8.256, 10.265, -14.788], [-7.796, 5.762, -14.777], [-10.304, 8.292, -14.788], [-5.76, 7.744, -14.78], [1.224, 4.78, -14.703], [-1.236, 7.235, -14.698], [-0.698, 2.708, -14.652], [-3.318, 5.294, -14.642], [-8.036, 8.015, -13.379], [-6.025, 10.025, -13.347], [-0.532, 0.41, -13.274], [1.647, 2.541, -13.261], [-3.499, 7.594, -13.269], [-5.669, 5.47, -13.254], [-2.903, 3.107, -13.21], [-1.113, 4.894, -13.208], [-10.26, 8.229, -11.901], [1.155, 4.91, -11.862], [-1.166, 7.105, -11.86], [-5.813, 7.809, -11.899], [-8.166, 10.177, -11.72], [-7.888, 5.845, -11.721], [-3.59, 5.421, -11.692], [-0.429, 2.581, -11.695], [-5.785, 5.867, -10.149], [-6.015, 10.021, -10.145], [1.777, 2.14, -10.139], [-1.941, 2.01, -9.804], [-2.08, 5.996, -9.802], [-5.992, 7.972, -8.646], [-10.043, 8.053, -8.643], [-6.013, 4.034, -8.486], [2.005, 3.975, -8.483], [-2.004, 4.003, -8.419], [-8.017, 8.016, -7.196], [-4.068, 8.072, -7.114], [-11.97, 7.963, -7.11], [-4.036, 4.027, -7.03], [0.028, 3.989, -7.028], [0.003, 1.959, -5.673], [-8.026, 6.049, -5.694], [-8.011, 9.984, -5.693], [0.0, 6.013, -5.654], [-4.012, 6.056, -5.675], [-6.015, 10.024, -4.253], [-2.005, 6.015, -4.253], [-6.015, 6.015, -4.253], [2.005, 2.005, -4.253], [-2.005, 2.005, -4.253], [-10.024, 8.019, -2.835], [-6.015, 4.01, -2.835], [-6.015, 8.019, -2.835], [2.005, 4.01, -2.835], [-2.005, 4.01, -2.835], [-4.01, 8.019, -1.418], [0.0, 4.01, -1.418], [-4.01, 4.01, -1.418], [-8.019, 8.019, -1.418], [0.0, 0.0, -1.418], [-8.019, 6.015, 0.0], [0.0, 6.015, 0.0], [-4.01, 6.015, 0.0], [-8.019, 10.024, 0.0], [0.0, 2.005, 0.0], [-2.005, 6.015, 1.418], [2.005, 2.005, 1.418], [-2.005, 2.005, 1.418], [-6.015, 6.015, 1.418], [-6.015, 10.024, 1.418], [-2.005, 8.019, 2.835], [2.005, 4.01, 2.835], [-2.005, 4.01, 2.835], [-6.015, 8.019, 2.835], [-10.024, 8.019, 2.835], [0.0, 4.01, 4.253], [-8.019, 8.019, 4.253], [0.0, 0.0, 4.253], [-4.01, 4.01, 4.253], [-4.01, 8.019, 4.253], [0.042, 6.009, 5.688], [-8.065, 10.028, 5.685], [-0.006, 2.005, 5.679], [-3.988, 6.012, 5.67], [-8.035, 6.015, 5.667], [-6.012, 6.013, 7.04], [-6.048, 10.063, 7.062], [-1.97, 5.977, 7.076], [1.959, 2.055, 7.141], [-1.969, 1.966, 7.15], [-6.018, 8.023, 8.463], [-2.004, 8.019, 8.476], [-10.066, 8.024, 8.534], [-1.974, 4.007, 8.556], [2.002, 4.008, 8.652], [-8.008, 8.137, 9.872], [-4.018, 8.023, 9.858], [-4.037, 3.92, 9.91], [-7.96, 11.911, 10.169], [-0.058, 4.122, 10.186], [0.023, 1.993, 11.736], [-0.366, 6.262, 11.755], [-7.606, 9.76, 11.729], [-4.85, 6.809, 11.873], [-2.618, 4.572, 11.918], [-9.347, 7.413, 11.9], [2.031, 3.99, 11.93], [-7.123, 5.16, 11.884], [-4.828, 4.614, 13.303], [-11.692, 7.835, 13.303], [-7.147, 7.378, 13.283], [-0.269, 4.157, 13.32], [-5.329, 9.178, 13.294], [-2.647, 6.819, 13.32], [-9.781, 9.72, 13.327], [-2.187, 2.256, 13.351], [-7.516, 9.555, 14.736], [-0.449, 6.446, 14.749], [-4.957, 6.961, 14.752], [-9.461, 7.476, 14.772], [-7.034, 5.044, 14.76], [2.05, 3.974, 14.795], [-2.508, 4.508, 14.783], [0.042, 1.975, 14.797], [-7.214, 7.292, 16.203], [-9.721, 9.714, 16.236], [-0.228, 4.227, 16.24], [-2.733, 6.797, 16.21], [-5.266, 9.223, 16.201], [-7.7, 11.744, 16.246], [-2.223, 2.238, 16.228], [-4.782, 4.732, 16.213], [-7.039, 5.044, 17.685], [-9.443, 7.448, 17.698], [0.047, 1.965, 17.668], [-2.513, 4.525, 17.651], [-4.988, 7.003, 17.688], [-7.476, 9.491, 17.702], [2.057, 3.965, 17.664], [-0.486, 6.506, 17.641], [-7.195, 7.277, 19.2], [-9.736, 9.714, 19.126], [-0.229, 4.239, 19.081], [-2.729, 6.789, 19.111], [-5.272, 9.216, 19.199], [-7.702, 11.737, 19.132], [-2.228, 2.24, 19.07], [-4.778, 4.753, 19.116]]}, "structure_relaxed_in_r2scan": {"lattice_angstrom": [[4.01, 4.01, 0.0], [-12.029, 8.019, 0.0], [-4.229, 4.243, 35.267]], "species": ["Au", "Au", "Au", "Au", "Au", "Au", "Au", "Au", "Cu", "Cu", "Cu", "Cu", "Cu", "Cu", "Cu", "Cu", "Au", "Au", "Au", "Au", "Au", "Au", "Au", "Au", "Ga", "Ga", "Ga", "Ga", "Ga", "As", "As", "As", "As", "As", "Ga", "Ga", "Ga", "Ga", "Ga", "As", "As", "As", "As", "As", "Ga", "Ga", "Ga", "Ga", "Ga", "As", "As", "As", "As", "As", "Ga", "Ga", "Ga", "Ga", "Ga", "As", "As", "As", "As", "As", "Ga", "Ga", "Ga", "Ga", "Ga", "As", "As", "As", "As", "As", "Ga", "Ga", "Ga", "Ga", "Ga", "As", "As", "As", "As", "As", "Ga", "Ga", "Ga", "Ga", "Ga", "As", "As", "As", "As", "As", "Ga", "Ga", "Ga", "Ga", "Ga", "Au", "Au", "Au", "Au", "Au", "Au", "Au", "Au", "Cu", "Cu", "Cu", "Cu", "Cu", "Cu", "Cu", "Cu", "Au", "Au", "Au", "Au", "Au", "Au", "Au", "Au", "Cu", "Cu", "Cu", "Cu", "Cu", "Cu", "Cu", "Cu", "Au", "Au", "Au", "Au", "Au", "Au", "Au", "Au", "Cu", "Cu", "Cu", "Cu", "Cu", "Cu", "Cu", "Cu"], "cartesian_positions_angstrom": [[-8.268, 10.278, -14.775], [-7.792, 5.758, -14.761], [-10.307, 8.302, -14.762], [-5.751, 7.738, -14.76], [1.234, 4.774, -14.684], [-1.238, 7.243, -14.684], [-0.699, 2.706, -14.636], [-3.312, 5.299, -14.633], [-8.028, 8.022, -13.374], [-6.028, 10.025, -13.361], [-0.52, 0.411, -13.24], [1.647, 2.541, -13.24], [-3.5, 7.597, -13.24], [-5.668, 5.472, -13.247], [-2.915, 3.109, -13.195], [-1.095, 4.895, -13.195], [-10.226, 8.204, -11.889], [1.184, 4.905, -11.843], [-1.192, 7.117, -11.849], [-5.824, 7.831, -11.892], [-8.157, 10.178, -11.712], [-7.897, 5.861, -11.716], [-3.596, 5.402, -11.682], [-0.423, 2.608, -11.678], [-5.813, 5.882, -10.147], [-6.014, 10.025, -10.135], [1.779, 2.137, -10.145], [-1.925, 2.016, -9.79], [-2.089, 5.995, -9.795], [-5.996, 7.986, -8.626], [-10.047, 8.053, -8.623], [-6.02, 4.048, -8.478], [2.009, 3.968, -8.471], [-2.007, 4.008, -8.401], [-8.021, 8.018, -7.192], [-4.065, 8.075, -7.107], [-11.976, 7.961, -7.104], [-4.04, 4.03, -7.029], [0.028, 3.989, -7.028], [0.002, 1.961, -5.667], [-8.027, 6.052, -5.683], [-8.013, 9.985, -5.681], [-0.001, 6.015, -5.651], [-4.014, 6.059, -5.668], [-6.015, 10.024, -4.253], [-2.005, 6.015, -4.253], [-6.015, 6.015, -4.253], [2.005, 2.005, -4.253], [-2.005, 2.005, -4.253], [-10.024, 8.019, -2.835], [-6.015, 4.01, -2.835], [-6.015, 8.019, -2.835], [2.005, 4.01, -2.835], [-2.005, 4.01, -2.835], [-4.01, 8.019, -1.418], [0.0, 4.01, -1.418], [-4.01, 4.01, -1.418], [-8.019, 8.019, -1.418], [0.0, 0.0, -1.418], [-8.019, 6.015, 0.0], [0.0, 6.015, 0.0], [-4.01, 6.015, 0.0], [-8.019, 10.024, 0.0], [0.0, 2.005, 0.0], [-2.005, 6.015, 1.418], [2.005, 2.005, 1.418], [-2.005, 2.005, 1.418], [-6.015, 6.015, 1.418], [-6.015, 10.024, 1.418], [-2.005, 8.019, 2.835], [2.005, 4.01, 2.835], [-2.005, 4.01, 2.835], [-6.015, 8.019, 2.835], [-10.024, 8.019, 2.835], [0.0, 4.01, 4.253], [-8.019, 8.019, 4.253], [0.0, 0.0, 4.253], [-4.01, 4.01, 4.253], [-4.01, 8.019, 4.253], [0.037, 6.01, 5.68], [-8.059, 10.03, 5.679], [-0.003, 2.006, 5.667], [-3.993, 6.011, 5.666], [-8.034, 6.018, 5.665], [-6.013, 6.011, 7.048], [-6.044, 10.064, 7.066], [-1.974, 5.976, 7.074], [1.963, 2.053, 7.133], [-1.969, 1.963, 7.138], [-6.019, 8.028, 8.454], [-1.995, 8.012, 8.467], [-10.073, 8.036, 8.523], [-1.96, 3.997, 8.534], [2.006, 4.011, 8.629], [-8.01, 8.168, 9.871], [-4.013, 8.01, 9.858], [-4.018, 3.866, 9.904], [-7.968, 11.929, 10.172], [-0.046, 4.102, 10.176], [0.015, 1.998, 11.735], [-0.381, 6.241, 11.749], [-7.595, 9.771, 11.731], [-4.878, 6.831, 11.878], [-2.605, 4.529, 11.925], [-9.365, 7.452, 11.899], [2.021, 3.999, 11.952], [-7.096, 5.13, 11.885], [-4.827, 4.624, 13.304], [-11.7, 7.839, 13.316], [-7.15, 7.367, 13.276], [-0.272, 4.155, 13.346], [-5.325, 9.187, 13.281], [-2.651, 6.811, 13.302], [-9.789, 9.724, 13.322], [-2.186, 2.26, 13.353], [-7.516, 9.545, 14.728], [-0.458, 6.454, 14.738], [-4.961, 6.967, 14.757], [-9.472, 7.479, 14.767], [-7.028, 5.036, 14.761], [2.046, 3.977, 14.802], [-2.513, 4.513, 14.788], [0.042, 1.973, 14.795], [-7.227, 7.279, 16.181], [-9.716, 9.72, 16.233], [-0.231, 4.23, 16.23], [-2.742, 6.791, 16.198], [-5.255, 9.234, 16.178], [-7.708, 11.735, 16.242], [-2.228, 2.24, 16.217], [-4.776, 4.741, 16.205], [-7.03, 5.034, 17.666], [-9.451, 7.454, 17.676], [0.042, 1.964, 17.647], [-2.505, 4.518, 17.644], [-5.01, 7.021, 17.669], [-7.456, 9.47, 17.68], [2.048, 3.971, 17.651], [-0.494, 6.512, 17.619], [-7.208, 7.265, 19.197], [-9.733, 9.717, 19.091], [-0.229, 4.243, 19.074], [-2.742, 6.786, 19.084], [-5.257, 9.224, 19.191], [-7.707, 11.733, 19.113], [-2.236, 2.241, 19.052], [-4.774, 4.761, 19.094]]}}, {"contact_face": "(001)", "contact_strains_percent": [3.5, 3.5], "area_angstrom2": 80.4, "formula": "As35Au45Cu36Ga40", "electron_barrier_eV": 0.61, "hole_barrier_eV": 0.61, "interface_energy_J_per_m2": 0.88, "k_mesh": [4, 4, 1], "largest_force_eV_per_angstrom": 0.041, "relaxation_settled": true, "thickest_mixed_layer_angstrom": 0.0, "contact_atoms": 81, "contact_atoms_over_3.6_angstrom_from_the_semiconductors": 63, "structure_from_the_learned_potential": {"lattice_angstrom": [[4.01, 8.019, 0.0], [-8.019, 4.01, 0.0], [-4.622, 0.657, 37.051]], "species": ["Au", "Au", "Au", "Au", "Au", "Au", "Au", "Au", "Au", "Cu", "Cu", "Cu", "Cu", "Cu", "Cu", "Cu", "Cu", "Cu", "Au", "Au", "Au", "Au", "Au", "Au", "Au", "Au", "Au", "Ga", "Ga", "Ga", "Ga", "Ga", "As", "As", "As", "As", "As", "Ga", "Ga", "Ga", "Ga", "Ga", "As", "As", "As", "As", "As", "Ga", "Ga", "Ga", "Ga", "Ga", "As", "As", "As", "As", "As", "Ga", "Ga", "Ga", "Ga", "Ga", "As", "As", "As", "As", "As", "Ga", "Ga", "Ga", "Ga", "Ga", "As", "As", "As", "As", "As", "Ga", "Ga", "Ga", "Ga", "Ga", "As", "As", "As", "As", "As", "Ga", "Ga", "Ga", "Ga", "Ga", "As", "As", "As", "As", "As", "Ga", "Ga", "Ga", "Ga", "Ga", "Au", "Au", "Au", "Au", "Au", "Au", "Au", "Au", "Au", "Cu", "Cu", "Cu", "Cu", "Cu", "Cu", "Cu", "Cu", "Cu", "Au", "Au", "Au", "Au", "Au", "Au", "Au", "Au", "Au", "Cu", "Cu", "Cu", "Cu", "Cu", "Cu", "Cu", "Cu", "Cu", "Au", "Au", "Au", "Au", "Au", "Au", "Au", "Au", "Au", "Cu", "Cu", "Cu", "Cu", "Cu", "Cu", "Cu", "Cu", "Cu"], "cartesian_positions_angstrom": [[0.03, 9.391, -15.33], [-0.031, 2.632, -15.314], [2.675, 8.052, -15.318], [-2.678, 3.976, -15.298], [-4.003, 8.016, -15.212], [-2.665, 10.71, -15.235], [-5.342, 5.314, -15.22], [-1.295, 6.675, -15.233], [1.294, 5.344, -15.234], [-4.732, 10.063, -13.684], [-3.282, 5.977, -13.666], [0.708, 7.514, -13.639], [-1.88, 8.741, -13.624], [-0.707, 4.512, -13.628], [-6.131, 7.289, -13.625], [-4.622, 3.265, -13.594], [-7.411, 4.732, -13.602], [-2.009, 1.998, -13.552], [1.266, 5.314, -12.14], [-1.252, 6.712, -12.13], [-4.01, 8.02, -12.121], [-5.256, 5.342, -12.095], [-2.766, 10.686, -12.096], [2.68, 7.943, -11.934], [-2.682, 4.076, -11.93], [0.056, 9.408, -11.725], [-0.054, 2.608, -11.735], [-2.001, 2.002, -10.122], [-1.709, 9.939, -9.965], [-6.323, 6.076, -9.964], [-2.023, 5.897, -9.953], [2.009, 6.116, -9.949], [-6.012, 3.999, -8.588], [-2.028, 7.952, -8.543], [-5.989, 8.067, -8.546], [2.021, 8.083, -8.512], [-2.017, 3.936, -8.509], [-4.04, 4.025, -7.098], [-7.987, 3.988, -7.098], [-0.015, 8.006, -7.096], [0.019, 4.018, -7.095], [-4.01, 8.017, -7.075], [-4.021, 2.005, -5.69], [-4.011, 6.013, -5.671], [-4.008, 10.02, -5.671], [0.013, 1.998, -5.69], [0.001, 6.012, -5.674], [2.005, 6.015, -4.253], [-2.005, 2.005, -4.253], [-2.005, 6.015, -4.253], [-2.005, 10.024, -4.253], [-6.015, 6.015, -4.253], [2.005, 8.019, -2.835], [-2.005, 4.01, -2.835], [-2.005, 8.019, -2.835], [-6.015, 4.01, -2.835], [2.005, 4.01, -2.835], [-4.01, 8.019, -1.418], [4.01, 8.019, -1.418], [0.0, 4.01, -1.418], [0.0, 8.019, -1.418], [-4.01, 4.01, -1.418], [-4.01, 10.024, 0.0], [0.0, 2.005, 0.0], [0.0, 6.015, 0.0], [-4.01, 2.005, 0.0], [-4.01, 6.015, 0.0], [-2.005, 6.015, 1.418], [-2.005, 10.024, 1.418], [-6.015, 6.015, 1.418], [2.005, 6.015, 1.418], [-2.005, 2.005, 1.418], [-2.005, 8.019, 2.835], [-6.015, 4.01, 2.835], [2.005, 4.01, 2.835], [2.005, 8.019, 2.835], [-2.005, 4.01, 2.835], [0.0, 4.01, 4.253], [0.0, 8.019, 4.253], [-4.01, 4.01, 4.253], [-4.01, 8.019, 4.253], [0.0, 0.0, 4.253], [-0.002, 6.013, 5.671], [-4.011, 2.005, 5.67], [-4.014, 6.004, 5.688], [-4.002, 10.035, 5.693], [-0.004, 2.003, 5.67], [-2.008, 2.008, 7.073], [-1.995, 6.001, 7.09], [1.993, 6.032, 7.093], [-6.035, 5.987, 7.094], [-1.985, 10.055, 7.105], [-1.954, 3.989, 8.538], [-2.074, 8.028, 8.513], [1.942, 8.043, 8.539], [-5.943, 8.005, 8.513], [-6.016, 4.017, 8.586], [0.104, 4.01, 9.934], [-3.938, 4.335, 9.957], [-0.111, 8.033, 9.955], [-4.091, 11.736, 9.95], [-4.005, 8.014, 10.129], [-3.365, 6.063, 11.742], [-4.564, 9.976, 11.733], [-1.941, 1.981, 12.101], [-1.884, 8.697, 11.923], [0.764, 7.265, 12.121], [-6.04, 7.326, 11.944], [-4.626, 3.23, 12.082], [-7.301, 4.74, 12.082], [-0.63, 4.729, 12.148], [-3.948, 8.033, 13.544], [-2.689, 4.096, 13.606], [-1.441, 6.721, 13.604], [2.792, 7.892, 13.637], [-2.676, 10.631, 13.615], [-5.253, 5.357, 13.603], [0.022, 9.294, 13.668], [1.573, 5.312, 13.632], [0.091, 2.676, 13.682], [-0.612, 4.709, 15.185], [-4.64, 3.324, 15.256], [-1.972, 8.675, 15.31], [0.717, 7.302, 15.226], [-5.919, 7.332, 15.284], [-7.274, 4.654, 15.274], [-1.955, 1.992, 15.227], [-4.578, 9.983, 15.34], [-3.323, 6.031, 15.278], [-2.596, 4.011, 16.847], [0.044, 2.702, 16.839], [-5.278, 5.327, 16.925], [0.077, 9.327, 16.873], [2.703, 8.018, 16.872], [-2.595, 10.69, 16.951], [-1.283, 6.647, 16.89], [1.361, 5.311, 16.883], [-3.95, 7.977, 16.966], [-3.264, 5.972, 18.56], [-0.618, 4.658, 18.537], [-5.985, 7.339, 18.544], [-4.574, 3.326, 18.519], [-1.933, 2.016, 18.502], [-7.321, 4.702, 18.497], [-1.919, 8.654, 18.533], [0.716, 7.317, 18.515], [-4.652, 10.013, 18.516], [-2.591, 3.98, 20.207], [0.051, 2.67, 20.198], [-5.306, 5.329, 20.14], [0.104, 9.329, 20.134], [2.702, 8.029, 20.122], [-2.617, 10.698, 20.069], [-1.275, 6.648, 20.2], [1.376, 5.329, 20.187], [-3.954, 7.995, 20.134]]}, "structure_relaxed_in_r2scan": {"lattice_angstrom": [[4.01, 8.019, 0.0], [-8.019, 4.01, 0.0], [-4.625, 0.658, 37.057]], "species": ["Au", "Au", "Au", "Au", "Au", "Au", "Au", "Au", "Au", "Cu", "Cu", "Cu", "Cu", "Cu", "Cu", "Cu", "Cu", "Cu", "Au", "Au", "Au", "Au", "Au", "Au", "Au", "Au", "Au", "Ga", "Ga", "Ga", "Ga", "Ga", "As", "As", "As", "As", "As", "Ga", "Ga", "Ga", "Ga", "Ga", "As", "As", "As", "As", "As", "Ga", "Ga", "Ga", "Ga", "Ga", "As", "As", "As", "As", "As", "Ga", "Ga", "Ga", "Ga", "Ga", "As", "As", "As", "As", "As", "Ga", "Ga", "Ga", "Ga", "Ga", "As", "As", "As", "As", "As", "Ga", "Ga", "Ga", "Ga", "Ga", "As", "As", "As", "As", "As", "Ga", "Ga", "Ga", "Ga", "Ga", "As", "As", "As", "As", "As", "Ga", "Ga", "Ga", "Ga", "Ga", "Au", "Au", "Au", "Au", "Au", "Au", "Au", "Au", "Au", "Cu", "Cu", "Cu", "Cu", "Cu", "Cu", "Cu", "Cu", "Cu", "Au", "Au", "Au", "Au", "Au", "Au", "Au", "Au", "Au", "Cu", "Cu", "Cu", "Cu", "Cu", "Cu", "Cu", "Cu", "Cu", "Au", "Au", "Au", "Au", "Au", "Au", "Au", "Au", "Au", "Cu", "Cu", "Cu", "Cu", "Cu", "Cu", "Cu", "Cu", "Cu"], "cartesian_positions_angstrom": [[0.034, 9.397, -15.34], [-0.025, 2.617, -15.327], [2.67, 8.055, -15.292], [-2.672, 3.973, -15.278], [-3.999, 8.015, -15.21], [-2.656, 10.696, -15.232], [-5.35, 5.325, -15.218], [-1.287, 6.656, -15.236], [1.287, 5.358, -15.242], [-4.729, 10.049, -13.692], [-3.285, 5.986, -13.676], [0.688, 7.534, -13.634], [-1.86, 8.718, -13.628], [-0.683, 4.477, -13.615], [-6.147, 7.317, -13.635], [-4.621, 3.268, -13.602], [-7.404, 4.72, -13.613], [-2.002, 2.005, -13.538], [1.266, 5.328, -12.126], [-1.248, 6.688, -12.124], [-4.005, 8.02, -12.138], [-5.277, 5.361, -12.109], [-2.751, 10.666, -12.105], [2.686, 7.925, -11.956], [-2.696, 4.089, -11.936], [0.053, 9.417, -11.716], [-0.029, 2.588, -11.722], [-1.981, 2.008, -10.128], [-1.7, 9.964, -9.95], [-6.309, 6.047, -9.943], [-2.013, 5.914, -9.931], [2.027, 6.102, -9.933], [-6.017, 3.996, -8.547], [-2.039, 7.975, -8.526], [-5.985, 8.048, -8.528], [2.018, 8.089, -8.508], [-2.018, 3.933, -8.501], [-4.034, 4.026, -7.092], [-8.0, 3.987, -7.092], [-0.017, 8.009, -7.098], [0.02, 4.014, -7.095], [-4.012, 8.015, -7.064], [-4.019, 2.006, -5.682], [-4.01, 6.012, -5.659], [-4.012, 10.02, -5.659], [0.009, 1.997, -5.681], [0.001, 6.012, -5.672], [2.005, 6.015, -4.253], [-2.005, 2.005, -4.253], [-2.005, 6.015, -4.253], [-2.005, 10.024, -4.253], [-6.015, 6.015, -4.253], [2.005, 8.019, -2.835], [-2.005, 4.01, -2.835], [-2.005, 8.019, -2.835], [-6.015, 4.01, -2.835], [2.005, 4.01, -2.835], [-4.01, 8.019, -1.418], [4.01, 8.019, -1.418], [0.0, 4.01, -1.418], [0.0, 8.019, -1.418], [-4.01, 4.01, -1.418], [-4.01, 10.024, 0.0], [0.0, 2.005, 0.0], [0.0, 6.015, 0.0], [-4.01, 2.005, 0.0], [-4.01, 6.015, 0.0], [-2.005, 6.015, 1.418], [-2.005, 10.024, 1.418], [-6.015, 6.015, 1.418], [2.005, 6.015, 1.418], [-2.005, 2.005, 1.418], [-2.005, 8.019, 2.835], [-6.015, 4.01, 2.835], [2.005, 4.01, 2.835], [2.005, 8.019, 2.835], [-2.005, 4.01, 2.835], [0.0, 4.01, 4.253], [0.0, 8.019, 4.253], [-4.01, 4.01, 4.253], [-4.01, 8.019, 4.253], [0.0, 0.0, 4.253], [0.002, 6.015, 5.67], [-4.009, 2.003, 5.658], [-4.014, 6.006, 5.679], [-4.003, 10.032, 5.683], [-0.002, 2.006, 5.657], [-2.005, 2.004, 7.061], [-1.996, 5.997, 7.089], [1.999, 6.028, 7.094], [-6.036, 5.992, 7.085], [-1.983, 10.044, 7.095], [-1.969, 3.979, 8.515], [-2.072, 8.024, 8.506], [1.968, 8.048, 8.524], [-5.94, 8.002, 8.5], [-6.01, 4.013, 8.544], [0.09, 4.027, 9.915], [-3.956, 4.34, 9.936], [-0.085, 8.023, 9.937], [-4.053, 11.722, 9.931], [-4.006, 8.019, 10.12], [-3.382, 6.058, 11.722], [-4.55, 9.979, 11.712], [-1.95, 1.986, 12.122], [-1.872, 8.707, 11.942], [0.738, 7.267, 12.12], [-6.05, 7.313, 11.954], [-4.622, 3.247, 12.082], [-7.321, 4.718, 12.093], [-0.612, 4.733, 12.138], [-3.951, 8.034, 13.533], [-2.677, 4.111, 13.605], [-1.474, 6.7, 13.592], [2.765, 7.873, 13.643], [-2.676, 10.635, 13.626], [-5.258, 5.35, 13.607], [0.034, 9.307, 13.676], [1.604, 5.33, 13.614], [0.083, 2.668, 13.684], [-0.598, 4.71, 15.177], [-4.638, 3.332, 15.263], [-1.976, 8.672, 15.278], [0.692, 7.289, 15.22], [-5.915, 7.336, 15.254], [-7.287, 4.643, 15.275], [-1.95, 1.999, 15.224], [-4.572, 9.984, 15.351], [-3.337, 6.029, 15.28], [-2.59, 4.014, 16.852], [0.051, 2.712, 16.829], [-5.285, 5.329, 16.928], [0.074, 9.325, 16.858], [2.684, 8.012, 16.866], [-2.589, 10.687, 16.96], [-1.294, 6.64, 16.886], [1.364, 5.309, 16.886], [-3.951, 7.976, 16.959], [-3.264, 5.978, 18.563], [-0.618, 4.656, 18.545], [-5.992, 7.332, 18.548], [-4.574, 3.315, 18.522], [-1.931, 2.017, 18.493], [-7.333, 4.71, 18.496], [-1.916, 8.65, 18.536], [0.704, 7.315, 18.509], [-4.651, 10.012, 18.513], [-2.595, 3.984, 20.203], [0.044, 2.665, 20.213], [-5.306, 5.312, 20.141], [0.108, 9.317, 20.136], [2.7, 8.036, 20.126], [-2.62, 10.7, 20.075], [-1.272, 6.651, 20.214], [1.375, 5.328, 20.188], [-3.955, 8.005, 20.132]]}}], "notes_on_the_results": {"notes": ["the search could add or remove atoms at the chemical potentials given, as if from a reservoir, and the interface energy includes what that gained; had the two crystals been their only source, with pure elements left over, the same cells would give 1.02 J/m², or less if those elements reacted in turn", "the calculated gap is 0.2 to 0.4 eV narrower than the measured one"]}, "run_times": ["structure search with the learned potential PET-MAD, 7 runs (92 to 165 atoms): 473 to 884 s each on 16 vCPUs (AMD EPYC).", "r²SCAN relaxation in our DFT code, 4 runs (132 to 165 atoms): 214 to 297 s each on 16 vCPUs (AMD EPYC, Intel Xeon).", "r²SCAN single point in our DFT code (132 atoms): 1,748 s on 16 vCPUs (AMD EPYC).", "r²SCAN single point in our DFT code, 2 runs (156 to 165 atoms): 415 to 788 s each on 60 vCPUs (AMD EPYC).", "r²SCAN single point in our DFT code (147 atoms): 678 s on 16 vCPUs (Intel Xeon)."]}